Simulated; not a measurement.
{"formula": "SrTaAsO6", "space_group": "P312", "property": "electronic permittivity and Born charges", "method": {"name": "HSE06 perturbation theory, with the ions held, on the structure from r²SCAN", "program": "dft", "known_error": "In our tests of HSE06 on 19 crystals without moments, the electronic permittivity was typically 2% from the measured one, and at worst 35% too low."}, "notes": ["The indices and the reflectance, at normal incidence, hold well below the gap and above the vibrations, and the polarisability is by Clausius and Mossotti's relation. A single permittivity is a mean over directions, and the single index and the reflectance follow from the mean electronic permittivity. The principal indices are listed lowest first, and the birefringence is their spread.", "Tensors have x along a and y in the plane of a and b, and a Born tensor is that of the atom at its site's listed position, with a row for each direction of the field.", "The structure's stability wasn't tested in HSE06.", "The values leave out spin–orbit coupling.", "The remaining notes are on the crystal's structure and ground state.", "In a wide-gap oxide of Ti, V, Nb, Ta, Mo or W, the gap in r²SCAN is typically 0 to 15% below the measured edge of absorption, by our tests."], "structure": {"cell": {"a": 5.128, "c": 5.345}, "sites": [["Sr", "1a", 0, 0, 0], ["Ta", "1d", "1/3", "2/3", 0.5], ["As", "1f", "2/3", "1/3", 0.5], ["O", "6l", 0.3939, 0.0208, 0.3023]], "relaxed_in": "r²SCAN", "starting_structure": "a calculated one from the Alexandria database"}, "values": {"electronic_permittivity": 3.44, "refractive_index": 1.85, "principal_refractive_indices": [1.687, 1.933, 1.933], "birefringence": 0.246, "reflectance_below_the_gap": 0.09, "electronic_polarisability_Å3_per_formula_unit": 13.0, "electronic_permittivity_tensor": [[3.74, 0, 0], [0, 3.74, 0], [0, 0, 2.85]], "born_charges_e": [{"site": "Sr", "mean": 2.69, "tensor": [[2.43, 0, 0], [0, 2.43, 0], [0, 0, 3.22]]}, {"site": "Ta", "mean": 5.55, "tensor": [[6.56, 0, 0], [0, 6.56, 0], [0, 0, 3.53]]}, {"site": "As", "mean": 4.47, "tensor": [[5.42, 0, 0], [0, 5.42, 0], [0, 0, 2.58]]}, {"site": "O", "mean": -2.12, "tensor": [[-1.59, 0.33, -0.46], [0.2, -3.21, 0.24], [-0.49, 0.19, -1.55]]}]}, "ground_state": {"method": "r²SCAN", "program": "dft", "energy_above_hull_meV_per_atom": 71, "magnetic_order": "none"}, "run_times": {"this_property": ["HSE06 single point (9 atoms, 3×3×3 k-mesh): 6 s on 16 vCPUs (AMD EPYC).", "HSE06 DFPT permittivity and Born charges with their ground state (9 atoms, 3×3×3 k-mesh, further k-points of its own for the field's response): 19 s on 16 vCPUs (AMD EPYC).", "Together these used 6.7 vCPU-minutes."]}}